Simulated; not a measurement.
{"formula": "K3CeU2Se6", "space_group": "C2/m", "property": "refractive index and optical absorption", "method": {"name": "r²SCAN+rVV10 by independent particles, moved to HSE06's gap, without excitons, local fields, phonons or spin–orbit coupling", "program": "dft", "known_error": "In our test on PbTe, whose gap spin–orbit coupling nearly closes, this method falsely made it a solar cell of 28% efficiency."}, "notes": ["Spin–orbit coupling, which is left out, splits a partly filled f shell, and may change the gap and this spectrum markedly.", "The onsets share the error of HSE06's gap. We have no test on such magnets, and in our tests on four magnetic dioxides of actinides HSE06 missed the measured gap by 0.3 eV on average.", "Coordinates of k are in the reciprocal axes of the conventional cell.", "The remaining notes are on the crystal's structure and ground state.", "r²SCAN leaves the 4f electron of trivalent Ce at the Fermi level, which can make an insulator a metal. A partly filled 4f shell has several states in r²SCAN, and a calculation can end in one that is up to 0.1 eV per atom above the lowest.", "A partly filled 5f shell has several states in r²SCAN, and a calculation can end in one that is up to 0.1 eV per atom above the lowest, with another gap and another ranking of the magnetic orders.", "The ground state's moments on uranium are the spins alone, without the orbital moments that spin–orbit coupling brings. The real moments on uranium, and their order, may be quite different, or they may vanish.", "r²SCAN puts the filled 5f levels of uranium too high and the empty ones too low, so the real gap may be much wider than r²SCAN's.", "The ground state's two gaps alone don't show whether spin–orbit coupling has inverted the bands.", "With spin–orbit coupling a gap in r²SCAN+rVV10 is usually too narrow, unless the bands are inverted, so it needn't be nearer the real one than the gap without.", "r²SCAN+rVV10 can choose the wrong magnetic order, or give one to a crystal that really has none."], "caution": "Some of these results are doubtful; see the notes after them.", "values": {"refractive_index_at_long_wavelengths": 2.68, "electronic_permittivity": 7.19, "refractive_index_at_589_nm": 2.0, "refractive_index_at_589_nm_by_polarisation": {"at 40° from b": 1.89, "at 40° from a": 1.89, "perpendicular to the ab plane": 2.27}, "birefringence_at_long_wavelengths": 0.662, "birefringence_at_589_nm": 0.382, "abbe_number": null, "onset_of_direct_absorption_at_1_per_μm_eV": 1.02, "onset_above_band_gap_eV": 0.0, "onset_of_direct_absorption_at_10_per_μm_eV": 1.22, "direct_absorption_at_589_nm_per_μm": 10, "efficiency_of_an_ideal_solar_cell_0.5_μm_thick_by_direct_absorption_percent": 31.3}, "structure": {"cell": {"a": 7.491, "b": 12.982, "c": 7.966, "beta": 108.29}, "sites": [["K", "2a", 0, 0, 0], ["K", "4g", 0, 0.3344, 0], ["Ce", "2d", 0, 0.5, 0.5], ["U", "4h", 0, 0.167, 0.5], ["Se", "4i", 0.2347, 0, 0.7135], ["Se", "8j", 0.2395, 0.3319, 0.7139]], "relaxed_in": "r²SCAN+rVV10", "starting_structure": "a calculated one from the Alexandria database"}, "ground_state": {"method": "r²SCAN+rVV10", "program": "dft", "energy_above_hull_meV_per_atom": 0, "magnetic_order": "ferromagnetic", "kind_of_order_is_decided_in_this_method": false}, "notes_on_the_results": {"notes": ["Spin–orbit coupling takes much of r²SCAN+rVV10's gap, so this spectrum, which lacks it, may be far from the real one.", "Every transition is moved up by 0.72 eV, which makes the least direct gap 1.02 eV, as in HSE06. That is also its band gap.", "The transition across r²SCAN+rVV10's least direct gap, at the zone-boundary point k = (0, 1, 0), is weak: its Kane energy 2|p|²/m is 0.36 eV, as a mean over polarisations. The first transition at that point whose mean Kane energy is 1 eV or more lies 2.63 eV higher.", "Some polarisation reaches 1 per μm at 1.02 eV, and at 1.13 eV all of them do, a spread of 0.12 eV. The first polarisation lies at 24° from b and the last perpendicular to the ab plane, 90° apart.", "Up to 8 eV, the mean ε₂, smoothed by 0.1 eV, has peaks of 6.8 at 1.5 eV and 5.8 at 5.3 eV.", "Light of 589 nm lies above the direct gap, so the index there is the real part of a complex one, which we haven't tested and which can change fast with the wavelength. The mean index doesn't rise from 656 nm to 486, where it is 1.94 and 1.92, so it has no Abbe number.", "Sunlight (AM1.5G) offers 47.3 mA/cm² above the band gap of 1.02 eV, of which a film 500 nm thick on a mirror, with no reflection at its front, absorbs 46.9. With only the radiative loss of a perfect absorber with that gap, a film's efficiency would be 31.3%. That is as uncertain as the absorption near the edge.", "The shift exceeds the gap that it corrects, so the strength of the absorption near the edge is uncertain. Where that absorption is strong, the index is uncertain too, even at long wavelengths. In a magnet one shift for all transitions is crude, and those within an ion's own shell, which colour many such crystals, are missing. Its magnetic order, with its orbitals, has less symmetry than the given structure, and so adds to any difference between polarisations. Domains, or warmth, would average that part out. With uranium, spin–orbit coupling could lower the edge by anything from almost nothing to about 1.2 eV, and no value from this spectrum is corrected for that. If p, d or f levels of uranium form a band edge, spin–orbit coupling mixes them, which can brighten a weak or forbidden transition, though not one that parity forbids, and can shrink the spread between polarisations. r²SCAN+rVV10 misplaces the f levels of Ce and uranium, so the transitions from or to them are unreliable.", "The remaining notes are on the crystal's structure and ground state.", "The magnetic order is undecided, since an order that lay near or below parallel spins in rougher runs has no final run on this structure.", "Relaxing the crystal in its magnetic order failed or led to another order, so its structure is not its own minimum."]}, "run_times": {"this_property": ["HSE06 single point with band energies, 2 runs (12 atoms, 3×3×3 k-mesh, bands at 9 k-points, spin-polarised): 15 to 53 min each on 16 vCPUs (Intel Xeon).", "PBEsol+U single point, with its SCF unconverged (12 atoms, 8 k-points, spin-polarised): 7.9 min on 4 vCPUs (Intel Xeon).", "PBEsol+U single point (12 atoms, 8 k-points, spin-polarised): 3.2 min on 16 vCPUs (Intel Xeon).", "PBEsol+U single point (12 atoms, 8 k-points, spin-polarised): 26 s on 4 vCPUs (Intel Xeon).", "PBEsol+U search for the lowest filling of the orbitals (12 atoms, 8 k-points, spin-polarised, light settings): 2.6 min on 4 vCPUs (Intel Xeon).", "r²SCAN+rVV10 single point with independent-particle optics, with its SCF unconverged, 2 runs (12 atoms, 120 k-points, 101 empty bands, spin-polarised): 5.1 to 11 min each on 16 vCPUs (Intel Xeon).", "r²SCAN+rVV10 single point with independent-particle optics (12 atoms, 120 k-points, 101 empty bands, k·p interpolation between the k-points, spin-polarised): 54 min on 32 vCPUs (Intel Xeon).", "r²SCAN+rVV10 single point with independent-particle optics (12 atoms, 120 k-points, 1 k-point for the optics, 53 empty bands, spin-polarised): 22 min on 16 vCPUs (Intel Xeon).", "Together these used 59 vCPU-hours."]}}